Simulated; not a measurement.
{"formula": "Pb9TiO11", "space_group": "P4", "property": "band gap under pressure", "method": {"name": "r²SCAN+rVV10, from cells of slightly less and more volume with the shape and atoms relaxed, at 0 K", "program": "dft", "known_error": "In our tests of r²SCAN on nine mostly stiff crystals without moments, the gap's dE/d ln V was on average 1.0 eV from the measured one and its dE/dP 7 meV per GPa, though a soft crystal's error per GPa can be many times that."}, "notes": ["Its molecules, chains or layers are only weakly bound to one another, so the modulus, and any slope per GPa, is rough.", "The slopes leave out spin–orbit coupling, which can change them.", "The remaining notes are on the crystal's structure and ground state.", "The gap in r²SCAN+rVV10 is typically 20 to 30% too narrow, by our tests.", "With spin–orbit coupling a gap in r²SCAN+rVV10 is usually too narrow, so it needn't be nearer the real one than the gap without."], "caution": "Some of these results are doubtful; see the notes after them.", "values": {"gap_slope_with_pressure_meV_per_GPa": null, "gap_slope_with_log_volume_eV": null, "least_direct_gap_slope_with_log_volume_eV": null, "hydrostatic_bulk_modulus_GPa": 16.7}, "structure": {"cell": {"a": 8.959, "c": 4.741}, "sites": [["Pb", "1a", 0, 0, 0], ["Pb", "4d", 0.1017, 0.3027, 0.5137], ["Pb", "4d", 0.1969, 0.6032, 0.0178], ["Ti", "1b", 0.5, 0.5, 0.7783], ["O", "1b", 0.5, 0.5, 0.1445], ["O", "2c", 0, 0.5, 0.7655], ["O", "4d", 0.1035, 0.8015, 0.756], ["O", "4d", 0.3024, 0.4041, 0.7497]], "relaxed_in": "r²SCAN+rVV10", "starting_structure": "a calculated one from the Alexandria database"}, "ground_state": {"method": "r²SCAN+rVV10", "program": "dft", "energy_above_hull_meV_per_atom": 64, "band_gap_eV": 1.98, "band_gap_with_spin_orbit_eV": 1.86, "magnetic_order": "none"}, "notes_on_the_results": {"notes": ["With 2% less and more volume (steps of 0.02 in ln V), and the shape and atoms relaxed, the pressure changes by +0.35 and −0.32 GPa, which is a bulk modulus of 16.7 GPa. Each 1% of volume changes a by −0.06% and c by 1.12%.", "The r²SCAN+rVV10 gap changes by −33 meV when squeezed and by +47 meV when stretched. Those make no single slope. The squeezed side alone gives a dE/d ln V of 1.63 eV and the stretched side 2.37, and neither counts as a result.", "The least direct gap is given no slope, since the cell folds the bands of a smaller one."]}, "run_times": {"this_property": ["r²SCAN+rVV10 relaxation in a fixed cell, 5 runs (21 atoms, 108 k-points): from 21 s (2 steps) to 49 s (6 steps) on 16 vCPUs (AMD EPYC), summing to 2.9 min.", "r²SCAN+rVV10 single point with band energies, 3 runs (21 atoms, 24 k-points): from 15 s (bands at 40 k-points) to 19 s (bands at 37 k-points) on 16 vCPUs (AMD EPYC), summing to 52 s.", "Together these used 61 vCPU-minutes."]}}